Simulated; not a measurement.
{"subject": "Diffusion of one Ru adatom on Cu(111) with a quarter monolayer of N", "series": ["Adatoms on Cu(111) with a quarter monolayer of N, in which the adatom changes", "Ru adatoms on Cu(111), with a quarter monolayer of an adsorbate, in which the adsorbate changes"], "substrate": "The cell has Cu₆₄N₄ and one adatom, in 10.07 × 10.07 Å at 60°, and is 22.9 Å high. It was cut from the fcc crystal (a = 3.561 Å in r²SCAN+rVV10), with close-packed rows along x, and its lowest 32 atoms are held. The added element's arrangement is a chosen model, p(2×2) and begun in the fcc hollows, and wasn't compared with others, such as mixed, clustered or misfitted ones. The clean slab was relaxed in each semilocal method, also from one random shake, which found nothing lower by over 0.02 eV. No other reconstruction was tried, whatever the real face does.", "method": {"r²SCAN+rVV10": "Plane-wave PAW in the DFT code, with a cutoff of 510 eV (the middle of a smooth one), 3 × 3 k-points centred on Γ, Gaussian smearing of 0.15 eV extrapolated to zero, and a dipole correction. Spin is collinear, with a free moment. Each site and saddle is converged to 0.03 eV/Å on DFT's own forces, and each saddle's DFT curvature along its path is negative or nearly zero, unless a doubt says otherwise. Forces had an SCF tolerance of 1e-6 eV an atom, which is looser than the default. Each energy had the default, and the program's search for lower electronic states.", "PBEsol": "Converged in the same way at its own lattice constant (+0.1%), with a cutoff of 510 eV. Its points began at r²SCAN+rVV10's, and it had no search of its own for other sites or paths.", "RPBE": "Converged in the same way at its own lattice constant (+3.2%), with a cutoff of 510 eV. Its points began at r²SCAN+rVV10's, and it had no search of its own for other sites or paths.", "search": "The learned potential PET-MAD-S v1.6.0, corrected to this case's 39 r²SCAN+rVV10 points, proposed the structures. From 9 unlike places it found 7 sites and traced 21 paths between sites. Exchange with the surface's atoms isn't covered. Every energy here is DFT's, but which sites a saddle joins, and the stability of each point in other directions, rest on that corrected potential.", "left_out": "The energies have no zero-point or thermal part, and no spin–orbit coupling. The cell is neutral, and the surface has no defects but those named."}, "known_errors": ["No measurement on a strained, capped, alloyed or partly covered metal was compared. Against 87 measured barriers on flat faces, mostly of metals, r²SCAN+rVV10's median error is 26% (0.08 eV), more often too high than too low, which misses our mark of 20%. Between cases that share an adatom or a substrate and differ by over 0.1 eV, it has the right order in 169 of 186 pairs, with a mean error of 47% of the mean difference. The measurements have errors too, and those of different laboratories sometimes differ severalfold. On the 67 that all three have, the median errors are 25% in r²SCAN+rVV10, 26% in PBEsol and 19% in RPBE.", "Against 26 measured adsorption energies of metal atoms, nearly all on metals, r²SCAN+rVV10's median error is 26% (0.53 eV; always guessing the measured median gives 15%), and it binds too strongly in 21. That misses our mark of 10%.", "A harder search from other starts, begun on another potential, was made for 24 random cases of this sort. It changed none of 31 barriers by over 0.03 eV, and 2 more had a value in only one of the searches. Rearranged structures are only met by chance, and it met one over 0.1 eV below the usual search's lowest in 1 of those cases. In one its lowest site was 1.6 eV (20%) higher.", "In 15 random cases on flat metals, two more layers with a finer k-mesh and more vacuum changed barriers by a mean of 0.01 eV (2% of their mean size) and at most 0.03 eV, and adsorption energies by a mean of 0.04 eV (1% or less of their mean size) and at most 0.14 eV. In 1 case the larger cell gave no barrier. In one more the two cells' lowest sites were unlike structures, 2.8 eV apart.", "In 11 random cases on flat metals, a wider cell changed barriers by a mean of 0.01 eV (3% of their mean size) and at most 0.07 eV, and adsorption energies by a mean of 0.04 eV (1% of their mean size) and at most 0.11 eV. In one more the two cells' lowest sites were unlike structures, 1.1 eV apart."], "meanings": "An adsorption energy is from the clean slab and the free atom, and is negative where the atom binds. A barrier for hopping is the highest saddle on the lowest route that was found from the adatom's lowest site to a copy of it, less that site's energy. A structure counts as rearranged, and not as a site, if an atom of the slab has left its place, or if the adatom lies over 2 Å below where it would touch the slab from above (by covalent radii). The capping N isn't counted in that height, so a site may lie between the caps or under them. At a site the N may have moved to the next hollow, but not off the slab.", "doubts": ["Some of these results are doubtful; see the notes after them."], "energies_eV": {"barrier for hopping, in the easiest direction": {"r²SCAN+rVV10": 2.235, "PBEsol": 2.285, "RPBE": 2.176}, "adsorption energy": {"r²SCAN+rVV10": -6.946, "PBEsol": -7.917, "RPBE": -6.481}, "adsorption energy in the rearranged structure": {"r²SCAN+rVV10": -7.159}}, "agreement_between_methods": ["The barrier for hopping spans 0.109 eV among these 3 methods, or 5% of their mean size.", "The adsorption energy spans 1.436 eV among these 3 methods, or 20% of their mean size.", "They agree on the sign of each energy that more than one of them gives."], "routes_in_r²SCAN+rVV10": {"barrier for hopping, in the easiest direction": "Routes of this height span the whole plane. On the corrected potential one of them has 7 moves, of 1.3, 0.2, 1.5, 0.8, 1.4, 0.2 and 1.3 Å, and advances by (-2.5, -4.4) Å. A move of under 0.3 Å is the surface's own rearrangement, such as a dimer's flip."}, "sites_and_saddles_in_r²SCAN+rVV10": {"lowest site": {"nearest_neighbours_A": "3 N at 1.80, 1 Cu at 2.46", "height_over_the_clean_slab's_outermost_atom_A": 1.09, "most_displaced_atom_of_the_slab": "N, by 1.31 Å, with its neighbours 1 Ru at 1.80, 2 Cu at 1.94 Å", "adatom's_Bader_charge_e": 1.25, "adatom's_Hirshfeld_moment_muB": 0.57, "cell's_moment_muB": 0.86, "change_in_the_work_function_eV": -1.0, "atoms_around_the_adatom_A": "Ru 0.00 0.00 0.00; N 1.44 -0.83 -0.68; N -1.44 -0.83 -0.68; N 0.00 1.66 -0.68; Cu 0.00 0.01 -2.46; Cu 1.31 -2.19 -2.05; Cu -1.31 -2.19 -2.05; Cu 2.55 -0.04 -2.05; Cu -2.56 -0.04 -2.05; Cu 1.24 2.24 -2.05; Cu -1.24 2.24 -2.05"}, "saddle of the hop": {"energy_over_the_lowest_site_eV": 2.235, "nearest_neighbours_A": "1 N at 1.72, 1 Cu at 2.39, 1 Cu at 2.55, 1 Cu at 2.59", "height_over_the_clean_slab's_outermost_atom_A": 0.85, "most_displaced_atom_of_the_slab": "N, by 0.75 Å", "adatom's_Bader_charge_e": 0.47, "adatom's_Hirshfeld_moment_muB": 1.15, "cell's_moment_muB": 1.2, "change_in_the_work_function_eV": -0.76, "adatom's_rough_share_of_the_motion_along_the_path": 0.35, "atoms_around_the_adatom_A": "Ru 0.00 0.00 0.00; N -0.75 -1.51 -0.35; Cu -0.93 0.57 -2.13; Cu 1.65 0.45 -1.89; Cu 0.45 -1.73 -1.87; Cu 0.37 2.60 -1.77; Cu -2.05 -1.68 -1.77; Cu -2.07 2.65 -1.82; Cu 2.92 -1.71 -1.83; N 1.69 3.39 -0.80; Cu -3.36 0.47 -1.94; Cu 0.43 -0.24 -3.98"}, "rearranged structure": {"energy_over_the_lowest_site_eV": -0.213, "nearest_neighbours_A": "1 N at 1.71, 1 N at 1.86, 1 N at 1.91, 1 Cu at 2.41, 1 Cu at 2.60", "height_over_the_clean_slab's_outermost_atom_A": 0.8, "most_displaced_atom_of_the_slab": "N, by 2.46 Å, with its neighbours 1 Ru at 1.71 Å", "adatom's_Bader_charge_e": 1.16, "adatom's_Hirshfeld_moment_muB": 0.0, "change_in_the_work_function_eV": -0.51, "atoms_around_the_adatom_A": "Ru 0.00 0.00 0.00; N -1.59 0.59 0.22; N 0.19 -1.78 -0.50; N 1.25 1.31 -0.60; Cu 0.17 0.99 -2.19; Cu -1.14 -1.35 -1.90; Cu 1.51 -1.31 -1.86; Cu -2.33 0.89 -1.56; Cu 2.77 0.88 -1.71; Cu 1.48 3.02 -1.64; Cu -1.09 3.09 -1.91; Cu 0.19 -3.44 -1.66; Cu -1.11 0.14 -3.94"}}, "clean_surface": {"work_function_eV": {"r²SCAN+rVV10": 5.97, "PBEsol": 5.91, "RPBE": 5.65}, "top_layer's_d_band_centre_from_the_Fermi_level_eV": {"r²SCAN+rVV10": {"Cu": -2.98}}}, "free_atom": {"moment_muB": {"r²SCAN+rVV10": 4.0, "PBEsol": 4.0, "RPBE": 4.0}}, "notes_on_the_results": {"doubts": ["The search met a structure in which the atom has gone beneath the surface, or displaced or reacted with its atoms, and which is 0.21 eV lower in r²SCAN+rVV10. So any barriers are those of a metastable adatom, and the barrier to that structure, which wasn't calculated, may be lower.", "In r²SCAN+rVV10 a path between sites that is lower than the hop leads down into a rearranged structure, on the corrected potential. It wasn't counted as a hop, so the atom may well sink or react before it hops, and no rates are given."]}, "run_times": ["r²SCAN+rVV10 relaxation of a bulk metal in the DFT code (1 atoms): 8 s on 8 vCPUs (AMD EPYC).", "r²SCAN+rVV10 relaxation of a clean slab (68 atoms): 504 s on 16 vCPUs (AMD EPYC).", "search for sites and paths on the learned potential PET-MAD-S v1.6.0 (69 atoms): 1,273 s on 8 vCPUs (Intel Xeon).", "r²SCAN+rVV10 single points that steer the search in the DFT code, 14 runs (69 atoms): 203 to 918 s each on 16 vCPUs (AMD EPYC, Intel Xeon).", "search for sites and paths on the learned potential PET-MAD-S v1.6.0, corrected to the DFT points so far, 3 runs (69 atoms): 346 to 1,496 s each on 16 vCPUs (AMD EPYC, Intel Xeon).", "r²SCAN+rVV10 points that settle a minimum, and its search for lower states, in the DFT code, 2 runs (69 atoms): 646 to 720 s each on 16 vCPUs (AMD EPYC).", "r²SCAN+rVV10 points that settle a saddle, and its search for lower states, in the DFT code (69 atoms): 635 s on 16 vCPUs (AMD EPYC).", "r²SCAN+rVV10 single point of a clean slab, with the search for lower states, in the DFT code (68 atoms): 404 s on 16 vCPUs (AMD EPYC).", "r²SCAN+rVV10 states of a free atom in the DFT code (1 atoms): 43 s on 8 vCPUs (AMD EPYC).", "PBEsol relaxation of a bulk metal in the DFT code (1 atoms): 7 s on 8 vCPUs (AMD EPYC).", "PBEsol relaxation of a clean slab, 2 runs (68 atoms): 18 to 267 s each on 16 vCPUs (AMD EPYC).", "PBEsol single point of a clean slab, with the search for lower states, in the DFT code (68 atoms): 229 s on 16 vCPUs (AMD EPYC).", "PBEsol states of a free atom in the DFT code (1 atoms): 14 s on 8 vCPUs (AMD EPYC).", "PBEsol points that settle a minimum, and its search for lower states, in the DFT code (69 atoms): 2,059 s on 16 vCPUs (Intel Xeon).", "PBEsol points that settle a saddle, and its search for lower states, in the DFT code (69 atoms): 1,037 s on 16 vCPUs (Intel Xeon).", "RPBE relaxation of a bulk metal in the DFT code (1 atoms): 6 s on 8 vCPUs (AMD EPYC).", "RPBE relaxation of a clean slab, 2 runs (68 atoms): 33 to 232 s each on 16 vCPUs (AMD EPYC).", "RPBE single point of a clean slab, with the search for lower states, in the DFT code (68 atoms): 270 s on 16 vCPUs (AMD EPYC).", "RPBE states of a free atom in the DFT code (1 atoms): 18 s on 8 vCPUs (AMD EPYC).", "RPBE points that settle a minimum, and its search for lower states, in the DFT code (69 atoms): 1,193 s on 16 vCPUs (Intel Xeon).", "RPBE points that settle a saddle, and its search for lower states, in the DFT code (69 atoms): 542 s on 16 vCPUs (AMD EPYC)."]}